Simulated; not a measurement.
{"formula": "Ta5SnB2", "space_group": "I4/mcm", "property": "electric field gradients and quadrupole couplings", "method": {"name": "r²SCAN", "program": "dft", "known_error": "In our tests on 74 crystals, 83 quadrupole couplings of various elements lay typically 10% from the measured ones, and within 25% four times in five, though small ones can be far off."}, "notes": ["The gradients are for atoms at rest. Vzz is the tensor's principal value of largest size. A coupling is the size of eQVzz/h, for the isotope's tabulated quadrupole moment Q (Stone, IAEA, INDC(NDS)-0833, 2021). A site's number counts its element's sites in the structure's order.", "Spin–orbit coupling is left out, which can move the gradients at and beside Ta and Sn. In our tests it moved some heavy elements' by next to nothing, and Bi's in Bi₂Se₃ by over half.", "The remaining notes are on the crystal's structure and ground state.", "r²SCAN puts grey tin, the reference for Sn, about 0.1 eV per atom too far below white tin, the metal (against the real difference in Mehl et al., arXiv:2010.07168). So a metal's formation energy can be about 0.1 eV too high for each Sn atom, as our fit to measured intermetallics also finds, with a wide scatter. That changes its energy above the hull only where elemental Sn is a competing phase."], "caution": "Some of these results are doubtful; see the notes after them.", "values": {"sites": {"Ta1": {"Vzz_1e21_V_per_m2": 18.8, "asymmetry": 0.0, "isotope": "181Ta", "quadrupole_coupling_size_MHz": 1437, "highest_NQR_line_MHz": 308}, "Ta2": {"Vzz_1e21_V_per_m2": -7.99, "asymmetry": 0.71, "isotope": "181Ta", "quadrupole_coupling_size_MHz": 613, "highest_NQR_line_MHz": 124}, "Sn": {"Vzz_1e21_V_per_m2": 5.9, "asymmetry": 0.0}, "B": {"Vzz_1e21_V_per_m2": 0.76, "asymmetry": 0.1, "Vzz_axis": "at right angles to c (towards a neighbouring B)", "isotope": "11B", "quadrupole_coupling_size_MHz": 0.746, "highest_NQR_line_MHz": 0.374}}}, "structure": {"cell": {"a": 6.37, "c": 11.922}, "sites": [["Ta", "4c", 0, 0, 0], ["Ta", "16l", 0.1622, 0.6622, 0.1305], ["Sn", "4a", 0, 0, 0.25], ["B", "8h", 0.3722, 0.8722, 0]], "relaxed_in": "r²SCAN", "starting_structure": "a calculated one from the Alexandria database"}, "ground_state": {"method": "r²SCAN", "program": "dft", "energy_above_hull_meV_per_atom": 57, "magnetic_order": "none"}, "notes_on_the_results": {"notes": ["Among the atoms of B, Vzz lies along 2 different directions.", "By Löwdin's projections, B's p orbital along the axis of Vzz holds 0.80 electrons, and the two across it 0.96 each on average. These counts move charge from anions to cations, so they compare only between sites with like neighbours, and to about 0.03 electron. In our tests an imbalance of under 0.2 electron followed the gradient poorly.", "At Ta1, Ta2 and Sn, a coarser mesh of k-points may change the gradient by up to a quarter, or by 0.04 × 10²¹ V/m² where it is small."]}, "run_times": {"this_property": ["r²SCAN single point with electric field gradients (16 atoms, 800 k-points): 12 s on 16 vCPUs (Intel Xeon).", "r²SCAN single point with electric field gradients (16 atoms, 432 k-points): 35 s on 4 vCPUs (AMD EPYC).", "r²SCAN single point (16 atoms, 432 k-points): 53 s on 4 vCPUs (AMD EPYC).", "Together these used 9.1 vCPU-minutes."]}}